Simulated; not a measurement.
{"formula": "C14H11NO2S", "space_group": "P-1", "property": "Bader charges", "method": {"name": "r²SCAN+rVV10, with Bader's analysis of the density", "program": "our DFT code", "known_error": "In our tests on over 100 crystals, our DFT code's and VASP's mean charges of an element differed by 0.01 e in the median, and by about 0.3 e at most, in perchlorates, where our DFT code's match a calculation with all the electrons."}, "notes": ["Sites are numbered by element in the order of the structure's list, and are given only where an element's atoms differ by 0.05 e or more.", "A Bader charge is not an oxidation state: in a salt it's usually smaller, and in an alloy it also counts how the atoms share the space.", "Our own script averages the atoms' charges, and gives any maximum of the density on a bond between two like atoms of a non-metal or metalloid to those atoms.", "The remaining notes are on the crystal's structure and ground state.", "In a crystal of molecules, the gap in r²SCAN+rVV10 was typically 35 to 45% narrower than by G₀W₀ in our tests."], "values": {"mean_charges_e": {"C": 0.0, "H": 0.08, "O": -1.37, "N": -1.13, "S": 3.04}, "charges_of_unlike_sites_e": {"C1": -0.02, "C2": -0.02, "C3": 0.0, "C4": -0.03, "C5": -0.05, "C6": 0.0, "C7": -0.04, "C8": -0.05, "C9": -0.01, "C10": -0.24, "C11": -0.01, "C12": -0.04, "C13": 0.23, "C14": 0.22, "H1": 0.05, "H2": 0.09, "H3": 0.08, "H4": 0.04, "H5": 0.07, "H6": 0.06, "H7": 0.11, "H8": 0.07, "H9": 0.08, "H10": 0.11, "H11": 0.1}, "mean_basin_volumes_Å3": {"C": 10.6, "H": 6.2, "O": 19.4, "N": 13.5, "S": 6.0}}, "structure": {"cell": {"a": 8.018, "b": 9.448, "c": 9.548, "alpha": 117.42, "beta": 113.32, "gamma": 92.18}, "sites": [["C", "2i", 0.01, 0.0435, 0.222], ["C", "2i", 0.038, 0.8279, 0.8056], ["C", "2i", 0.0941, 0.2888, 0.2141], ["C", "2i", 0.1239, 0.3207, 0.7169], ["C", "2i", 0.128, 0.3772, 0.8814], ["C", "2i", 0.1932, 0.028, 0.2701], ["C", "2i", 0.2324, 0.4206, 0.6967], ["C", "2i", 0.2418, 0.5331, 0.0254], ["C", "2i", 0.2772, 0.2735, 0.2602], ["C", "2i", 0.3226, 0.1447, 0.2879], ["C", "2i", 0.3476, 0.577, 0.8414], ["C", "2i", 0.3524, 0.6328, 0.0063], ["C", "2i", 0.4411, 0.3846, 0.2924], ["C", "2i", 0.4644, 0.685, 0.822], ["H", "2i", 0.0334, 0.2001, 0.6034], ["H", "2i", 0.0555, 0.3908, 0.1971], ["H", "2i", 0.0963, 0.0421, 0.7905], ["H", "2i", 0.0405, 0.3014, 0.8972], ["H", "2i", 0.1811, 0.8179, 0.841], ["H", "2i", 0.2247, 0.3784, 0.5672], ["H", "2i", 0.2351, 0.9323, 0.2983], ["H", "2i", 0.2439, 0.579, 0.1532], ["H", "2i", 0.4427, 0.7538, 0.1188], ["H", "2i", 0.4548, 0.5167, 0.3561], ["H", "2i", 0.4664, 0.1887, 0.0655], ["O", "2i", 0.3459, 0.7848, 0.4484], ["O", "2i", 0.3884, 0.9686, 0.7524], ["N", "2i", 0.3832, 0.663, 0.6408], ["S", "2i", 0.4336, 0.8334, 0.6335]], "relaxed_in": "r²SCAN+rVV10", "starting_structure": "a measured one from the Crystallography Open Database"}, "ground_state": {"method": "r²SCAN+rVV10", "program": "our DFT code", "energy_above_hull_meV_per_atom": 263, "magnetic_order": "none"}, "notes_on_the_results": {"notes": ["The basins leave out 3% of the cell, where the density is under 0.001 electrons per bohr³.", "The remaining notes are on the crystal's structure and ground state.", "Its volume ends 7% smaller than in the measured structure from which it began. The calculation leaves out thermal and zero-point expansion."]}, "run_times": {"this_property": ["Our DFT code, r²SCAN+rVV10 single point with Bader charges (58 atoms, 80 k-points): 64 s on 16 vCPUs (Intel Xeon)."]}}